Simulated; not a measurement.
{"formula": "ScCuIn2", "space_group": "Cmcm", "property": "Bader charges", "method": {"name": "r²SCAN, with Bader's analysis of the density", "program": "our DFT code", "known_error": "In our tests on over 100 crystals, our DFT code's and VASP's mean charges of an element differed by 0.01 e in the median, and by about 0.3 e at most, in perchlorates, where our DFT code's match a calculation with all the electrons."}, "notes": ["A Bader charge is not an oxidation state: in a salt it's usually smaller, and in an alloy it also counts how the atoms share the space.", "Our own script averages the atoms' charges, and gives any maximum of the density on a bond between two like atoms of a non-metal or metalloid to those atoms.", "Electrons between the atoms, as in an electride, count as an atom's unless the density has a maximum there."], "caution": "The crystal's structure or ground state is in some doubt; see the notes after the results.", "values": {"mean_charges_e": {"Sc": 1.48, "Cu": -0.74, "In": -0.37}, "mean_basin_volumes_Å3": {"Sc": 13.2, "Cu": 17.7, "In": 24.0}}, "structure": {"cell": {"a": 4.257, "b": 10.368, "c": 7.146}, "sites": [["Sc", "4c", 0, 0.0729, 0.25], ["Cu", "4c", 0, 0.7912, 0.25], ["In", "8f", 0, 0.364, 0.0456]], "relaxed_in": "r²SCAN", "starting_structure": "a calculated one from the Alexandria database"}, "ground_state": {"method": "r²SCAN", "program": "our DFT code", "energy_above_hull_meV_per_atom": 58, "magnetic_order": "none"}, "notes_on_the_results": {"notes": ["The remaining notes are on the crystal's structure and ground state.", "Another structure of this formula, one from Alexandria in space group I4/mmm, lies 47 meV per atom below the crystal."]}, "run_times": {"this_property": ["Our DFT code, r²SCAN single point with Bader charges (8 atoms, 576 k-points): 53 s on 4 vCPUs (Intel Xeon)."]}}